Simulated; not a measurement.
{"formula": "K3PdH5", "space_group": "P4/mbm", "property": "electric field gradients and quadrupole couplings", "method": {"name": "r²SCAN", "program": "dft", "known_error": "In our tests on 74 crystals, 83 quadrupole couplings of various elements lay typically 10% from the measured ones, and within 25% four times in five, though small ones can be far off."}, "notes": ["The gradients are for atoms at rest. Vzz is the tensor's principal value of largest size. A coupling is the size of eQVzz/h, for the isotope's tabulated quadrupole moment Q (Stone, IAEA, INDC(NDS)-0833, 2021). A site's number counts its element's sites in the structure's order.", "Our tests had no ²H.", "The remaining notes are on the crystal's structure and ground state.", "The gap in r²SCAN is typically 20 to 30% too narrow, by our tests."], "structure": {"cell": {"a": 7.347, "c": 5.788}, "sites": [["K", "2a", 0, 0, 0], ["K", "4h", 0.1833, 0.6833, 0.5], ["Pd", "2d", 0, 0.5, 0], ["H", "2b", 0, 0, 0.5], ["H", "8k", 0.3869, 0.8869, 0.1987]], "relaxed_in": "r²SCAN", "starting_structure": "a measured one, of the deuterated compound, from the Crystallography Open Database"}, "values": {"sites": {"K1": {"Vzz_1e21_V_per_m2": -0.84, "asymmetry": 0.0, "Vzz_axis": "along c (towards a neighbouring H)", "isotope": "39K", "quadrupole_coupling_size_MHz": 1.23, "highest_NQR_line_MHz": 0.614}, "K2": {"Vzz_1e21_V_per_m2": -1.32, "asymmetry": 0.01, "Vzz_axis": "at right angles to c", "isotope": "39K", "quadrupole_coupling_size_MHz": 1.92, "highest_NQR_line_MHz": 0.961}, "Pd": {"Vzz_1e21_V_per_m2": null}, "H1": {"Vzz_1e21_V_per_m2": -0.056, "asymmetry": 0.0, "isotope": "2H", "quadrupole_coupling_size_MHz": 0.0039, "highest_NQR_line_MHz": 0.0029}, "H2": {"Vzz_1e21_V_per_m2": 1.07, "asymmetry": 0.06, "isotope": "2H", "quadrupole_coupling_size_MHz": 0.074, "highest_NQR_line_MHz": 0.057}}}, "ground_state": {"method": "r²SCAN", "program": "dft", "energy_above_hull_meV_per_atom": 0, "magnetic_order": "none"}, "notes_on_the_results": {"notes": ["In 10²¹ V/m², Vzz comes out as +20.3 (asymmetry 0.07) at Pd. That isn't given as a value, since it's what is left of large parts that cancel, on which our codes have disagreed."]}, "run_times": {"this_property": ["r²SCAN single point with electric field gradients (18 atoms, 175 k-points): 9 s on 4 vCPUs (AMD EPYC)."]}}